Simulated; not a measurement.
{"formula": "KFeP", "space_group": "P4/nmm", "property": "Bader charges", "method": {"name": "r²SCAN+rVV10, with Bader's analysis of the density", "program": "our DFT code", "known_error": "In our tests on over 100 crystals, our DFT code's and VASP's mean charges of an element differed by 0.01 e in the median, and by about 0.3 e at most, in perchlorates, where our DFT code's match a calculation with all the electrons."}, "notes": ["Sites are numbered by element in the order of the structure's list, and are given only where an element's atoms differ by 0.05 e or more.", "A range is over the atoms of one site, which the magnetic order or its distortion makes unlike.", "A Bader charge is not an oxidation state: in a salt it's usually smaller, and in an alloy it also counts how the atoms share the space.", "Our own script averages the atoms' charges, and gives any maximum of the density on a bond between two like atoms of a non-metal or metalloid to those atoms.", "Electrons between the atoms, as in an electride, count as an atom's unless the density has a maximum there.", "The remaining notes are on the crystal's structure and ground state.", "In square sheets of Fe in tetrahedra, r²SCAN gives moments that are too large, and often a gap. Real crystals with such sheets are mostly metals, with smaller moments or, as in FeSe and LiFeAs, no magnetic order.", "r²SCAN+rVV10 can give a metal moments that are too large, or that the real one lacks, and can choose the wrong order."], "caution": "The crystal's structure or ground state is in some doubt; see the notes after the results.", "values": {"mean_charges_e": {"K": 0.58, "Fe": 0.57, "P": -1.15}, "charges_of_unlike_sites_e": {"K": {"from": 0.52, "to": 0.64}}, "mean_basin_volumes_Å3": {"K": 37.2, "Fe": 12.2, "P": 29.1}}, "structure": {"origin_choice": 2, "cell": {"a": 3.837, "c": 10.659}, "sites": [["K", "2c", 0.25, 0.25, 0.2884], ["Fe", "2a", 0.75, 0.25, 0], ["P", "2c", 0.25, 0.25, 0.8798]], "relaxed_in": "r²SCAN+rVV10", "starting_structure": "a calculated one, made by putting other elements into a structure from the Materials Project or the Crystallography Open Database and relaxing it with the learned potential PET-OMat"}, "ground_state": {"method": "r²SCAN+rVV10", "program": "our DFT code", "energy_above_hull_meV_per_atom": 0, "magnetic_order": "antiferromagnetic"}, "notes_on_the_results": {"notes": ["The remaining notes are on the crystal's structure and ground state.", "In its magnetic order, a distortion strains the crystal by up to 1.6% and shifts atoms by up to 0.03 Å, which is averaged out in the structure that is given."]}, "run_times": {"this_property": ["Our DFT code, r²SCAN+rVV10 single point with Bader charges (24 atoms, 168 k-points, spin-polarised): 1.7 min on 16 vCPUs (Intel Xeon)."]}}